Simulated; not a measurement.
{"formula": "YScZn4", "space_group": "Immm", "property": "electric field gradients and quadrupole couplings", "method": {"name": "r²SCAN", "program": "dft", "known_error": "In our tests on 74 crystals, 83 quadrupole couplings of various elements lay typically 10% from the measured ones, and within 25% four times in five, though small ones can be far off."}, "notes": ["The gradients are for atoms at rest. Vzz is the tensor's principal value of largest size. A coupling is the size of eQVzz/h, for the isotope's tabulated quadrupole moment Q (Stone, IAEA, INDC(NDS)-0833, 2021)."], "caution": "Some of these results are doubtful; see the notes after them.", "structure": {"cell": {"a": 4.348, "b": 6.757, "c": 7.579}, "sites": [["Y", "2a", 0, 0, 0], ["Sc", "2d", 0.5, 0, 0.5], ["Zn", "8l", 0, 0.2366, 0.3338]], "relaxed_in": "r²SCAN", "starting_structure": "a calculated one from the Alexandria database"}, "values": {"sites": {"Y": {"Vzz_1e21_V_per_m2": -3.83, "asymmetry": 0.19}, "Sc": {"Vzz_1e21_V_per_m2": -1.7, "asymmetry": 0.51, "Vzz_axis": "along b", "isotope": "45Sc", "quadrupole_coupling_size_MHz": 9.02, "highest_NQR_line_MHz": 1.88}, "Zn": {"Vzz_1e21_V_per_m2": 7.3, "asymmetry": 0.04, "isotope": "67Zn", "quadrupole_coupling_size_MHz": 21.5, "highest_NQR_line_MHz": 6.46}}}, "ground_state": {"method": "r²SCAN", "program": "dft", "energy_above_hull_meV_per_atom": 32, "magnetic_order": "none"}, "notes_on_the_results": {"notes": ["At Y and Zn, a coarser mesh of k-points may change the gradient by up to a quarter, or by 0.04 × 10²¹ V/m² where it is small.", "The remaining notes are on the crystal's structure and ground state.", "The crystal lies 32 meV per atom above another structure of this formula, one built by analogy with a form of YMgZn₄, in space group P6/mmm."]}, "run_times": {"this_property": ["r²SCAN single point with electric field gradients, 2 runs (6 atoms): 12 s (3,600 k-points) and 14 s (2,048 k-points) on 16 vCPUs."]}}